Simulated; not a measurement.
{"formula": "CsTmCdTe3", "space_group": "Cmcm", "property": "a U for most anions' p and metals' d shells, and the gap", "method": {"name": "ACBN0, starting from the crystal as relaxed in r²SCAN+rVV10", "program": "Octopus 16.4; Quantum ESPRESSO 7.5", "run_in": "PBEsol+U by ACBN0", "as_run": ["Octopus calculated a U, less its J, for each shell below, from its own orbitals and occupations by ACBN0, self-consistently in PBEsol, without spin or spin–orbit coupling and with no atom moved."], "by_quantity": ["band gap: PBEsol with ACBN0's U's"], "in_general": "ACBN0 gives most anions' p shells and most metals' filled or filling d shells a U, from their Hartree–Fock energy, self-consistently in PBEsol without spin–orbit coupling. Its orbitals aren't orthogonalised, which can change gaps by 1 eV. A magnet starts from its ground state's order, and its orbitals' states aren't searched. On 67 crystals, four magnetic, our tests missed measured gaps by 0.5 eV on average, and by up to 2.4. Octopus calculates the U's and the bands, and Quantum ESPRESSO checks the gap with the same U's. Our own scripts read the gaps from them.", "caveats": ["Our PAW files hold the 4f electrons of Tm in the core, as those of a trivalent ion, so its 4f moments and levels are left out unless a method treats that shell by name."]}, "notes": ["Octopus calculated a U, less its J, for each shell below, from its own orbitals and occupations by ACBN0, self-consistently in PBEsol, without spin or spin–orbit coupling and with no atom moved.", "The band edges were sought on the k-mesh, and at the ground state's own edges and nearest valleys.", "The 4f electrons of Tm are held in the core, so their levels are left out of the gap.", "The pseudopotential of Tm was made with PBE."], "structure": {"cell": {"a": 4.453, "b": 16.736, "c": 11.683}, "sites": [["Cs", "4c", 0, 0.2509, 0.25], ["Tm", "4a", 0, 0, 0], ["Cd", "4c", 0, 0.5418, 0.25], ["Te", "4c", 0, 0.9363, 0.25], ["Te", "8f", 0, 0.3766, 0.5427]], "relaxed_in": "r²SCAN+rVV10", "starting_structure": "a measured one from the Crystallography Open Database"}, "values": {"band_gap_by_ACBN0_in_eV": 2.17, "mean_U_of_the_most_electronegative_anion's_p_shell_by_ACBN0_in_eV": 3.5}, "notes_on_the_results": {"notes": ["Hubbard U: Cd 4d 14.68, Te1 5p 3.57 and Te2 5p 3.43 eV. No other shell gets one. A state counts towards a U by its share on that shell, so the U is smaller, often by half, where the shell's band mixes with another.", "Band gap: those U's give 2.17 eV (Quantum ESPRESSO, which checks it, gives 2.19 eV). It is direct. In plain PBEsol, on the same structure, the gap is 1.43 eV."]}, "run_times": {"this_calculation": ["Octopus, PBEsol ACBN0 self-consistent DFT+U ground state with a second run without U (12 atoms, 16 k-points, 26×52×70 real-space grid): 23 min on 16 vCPUs (AMD EPYC)."]}}